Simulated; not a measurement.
{"formula": "Mg(VO)4(PO4)4", "space_group": "P1", "property": "refractive index and optical absorption", "method": {"name": "r²SCAN+U by independent particles, moved to HSE06's gap, without excitons, local fields, phonons or spin–orbit coupling", "program": "dft", "known_error": "We have no test on magnets, and in our tests on 54 other crystals with direct gaps over 1.2 eV, it missed the refractive index measured below the gap by 3% on average."}, "notes": ["HSE06 can hold up moments and open a false gap in a compound that is really a metal, as many with one d electron or a mixed valence are.", "The onsets share the error of HSE06's gap. In our tests on seven magnetic oxides of Ti or V, HSE06's gap was 0.9 to 2.2 eV wider than the measured one.", "Coordinates of k are in the reciprocal axes of the conventional cell.", "The remaining notes are on the crystal's structure and ground state.", "r²SCAN+U can choose the wrong magnetic order, or give one to a crystal that really has none.", "A U can give moments to a compound with one d electron that really has none, as it does the metal SrVO₃, and VO₂, whose ions really pair."], "caution": "Some of these results are doubtful; see the notes after them.", "structure": {"cell": {"a": 5.125, "b": 7.371, "c": 10.141, "alpha": 69.65, "beta": 88.53, "gamma": 69.73}, "sites": [["Mg", "1a", -0.0025, -0.0034, -0.0019], ["V", "1a", 0.3752, 0.2984, 0.9698], ["V", "1a", 0.378, 0.7869, 0.7199], ["V", "1a", 0.4852, 0.8059, 0.2448], ["V", "1a", 0.9652, 0.3022, 0.455], ["P", "1a", 0.1045, 0.5844, 0.1628], ["P", "1a", 0.7263, 0.0864, 0.7391], ["P", "1a", 0.8084, 0.0904, 0.2551], ["P", "1a", 0.9942, 0.5615, 0.6639], ["O", "1a", 0.0331, 0.9398, 0.8], ["O", "1a", 0.0683, 0.4264, 0.5758], ["O", "1a", 0.0644, 0.4346, 0.8206], ["O", "1a", 0.1033, 0.9324, 0.2837], ["O", "1a", 0.1388, 0.4541, 0.0715], ["O", "1a", 0.1511, 0.4435, 0.3191], ["O", "1a", 0.1486, 0.7189, 0.6234], ["O", "1a", 0.2084, 0.0813, 0.5246], ["O", "1a", 0.3093, 0.7024, 0.1235], ["O", "1a", 0.3171, 0.0789, 0.0359], ["O", "1a", 0.4572, 0.5903, 0.8633], ["O", "1a", 0.5356, 0.9603, 0.7608], ["O", "1a", 0.5913, 0.9938, 0.3107], ["O", "1a", 0.6215, 0.5932, 0.3777], ["O", "1a", 0.6558, 0.2055, 0.842], ["O", "1a", 0.6782, 0.6971, 0.6289], ["O", "1a", 0.7042, 0.2276, 0.5866], ["O", "1a", 0.736, 0.1995, 0.0906], ["O", "1a", 0.7898, 0.2565, 0.3188], ["O", "1a", 0.8159, 0.7644, 0.1255]], "relaxed_in": "r²SCAN+U (U = 1 eV on V)", "starting_structure": "a calculated one from the Materials Project"}, "values": {"refractive_index_at_long_wavelengths": 1.97, "electronic_permittivity": 3.89, "refractive_index_at_589_nm": 1.98, "refractive_index_at_589_nm_by_polarisation": {"at 32° from c": 1.83, "at 5° from a": 1.99, "at 54° from b": 2.12}, "birefringence_at_long_wavelengths": 0.143, "birefringence_at_589_nm": 0.284, "abbe_number": null, "onset_of_direct_absorption_at_1_per_μm_eV": 2.02, "onset_above_band_gap_eV": 0.43, "onset_of_direct_absorption_at_10_per_μm_eV": 3.92, "direct_absorption_at_589_nm_per_μm": 0.38, "efficiency_of_an_ideal_solar_cell_0.5_μm_thick_by_direct_absorption_percent": 9.2}, "ground_state": {"method": "r²SCAN+U", "program": "dft", "energy_above_hull_meV_per_atom": 40, "magnetic_order": "ferromagnetic", "kind_of_order_is_decided_in_this_method": false}, "notes_on_the_results": {"notes": ["Every transition is moved up by 1.42 eV, which makes the least direct gap 2.02 eV, as in HSE06. The band gap in HSE06 is 1.60 eV, and without phonons nothing is absorbed between the two.", "The transition across r²SCAN+U's least direct gap, at a point near k = (0.1, 0.29, 0.47), is forbidden or nearly so: its Kane energy 2|p|²/m is under 0.01 eV. No transition at that point up to 3.0 eV higher has a mean Kane energy of 1 eV.", "Some polarisation reaches 1 per μm at 2.02 eV, and each has done so by 3.30 eV. But they don't all reach it at once until 3.63 eV.", "Up to 9 eV, the mean ε₂, smoothed by 0.1 eV, has peaks of 0.33 at 2.8 eV, 2.4 at 4.3 eV and 3.6 at 6.3 eV.", "Light of 589 nm lies above the direct gap, so the index there is the real part of a complex one, which we haven't tested and which can change fast with the wavelength. The mean index rises by 0.0370 from 656 to 486 nm, for an Abbe number of 26.8, which doesn't count, since the crystal absorbs at or near those wavelengths.", "Sunlight (AM1.5G) offers 25.6 mA/cm² above the band gap of 1.60 eV, of which a film 500 nm thick on a mirror, with no reflection at its front, absorbs 7.9 by direct transitions. With only the radiative loss of a perfect absorber with that gap, a film's efficiency would be 9.2%. With so indirect a gap a real film also absorbs with a phonon's help, as silicon does, and could be far more efficient. That is as uncertain as the absorption near the edge.", "The shift exceeds the gap that it corrects, so the strength of the absorption near the edge is uncertain. Where that absorption is strong, the index is uncertain too, even at long wavelengths. In a magnet one shift for all transitions is crude, and those within an ion's own shell, which colour many such crystals, are missing.", "The remaining notes are on the crystal's structure and ground state.", "The magnetic order is undecided, since the lowest states are too close to rank with confidence."]}, "run_times": {"this_property": ["HSE06 single point with band energies (29 atoms, 24 k-points, bands at 8 k-points, spin-polarised): 1.7 min on 16 vCPUs (AMD EPYC).", "r²SCAN+U single point with independent-particle optics (29 atoms, 120 k-points, 199 bands, k·p interpolation between the k-points, spin-polarised): 3.3 min on 16 vCPUs (Intel Xeon).", "r²SCAN+U single point with independent-particle optics (29 atoms, 120 k-points, 1 k-point for the optics, 56 empty bands, spin-polarised): 3.9 min on 16 vCPUs (Intel Xeon).", "Together these used 2.4 vCPU-hours."]}}